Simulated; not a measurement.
{"formula": "PbIn2Cl4", "space_group": "Pbam", "property": "band gap", "method": {"name": "HSE06, without phonons or spin–orbit coupling, but for the values that name the coupling", "program": "dft", "known_error": "In our tests on ten halides of Tl or Pb, HSE06 without spin–orbit coupling missed the measured gap by 0.3 eV on average, either way."}, "notes": ["The change that spin–orbit coupling makes to the gap is from HSE06 made self-consistent with it.", "In our tests on five halides of Tl or Pb, HSE06's gap with the coupling was 0.4 to 1.0 eV narrower than the measured one.", "Coordinates of k are in the reciprocal axes of the conventional cell."], "structure": {"cell": {"a": 8.245, "b": 12.388, "c": 4.309}, "sites": [["Pb", "2a", 0, 0, 0], ["In", "4h", 0.0724, 0.3165, 0.5], ["Cl", "4g", 0.1392, 0.7882, 0], ["Cl", "4h", 0.2022, 0.0793, 0.5]], "relaxed_in": "r²SCAN+rVV10", "starting_structure": "a calculated one from the Alexandria database"}, "values": {"band_gap_eV": 2.89, "gap_type": "direct", "valence_top_at": "zone-boundary point k = (0, 0, 0.5)", "conduction_bottom_at": "zone-boundary point k = (0, 0, 0.5)", "least_direct_gap_eV": 2.89, "band_gap_with_spin_orbit_eV": 2.59, "gap_type_with_spin_orbit": "indirect", "least_direct_gap_with_spin_orbit_eV": 2.76}, "ground_state": {"method": "r²SCAN+rVV10", "program": "dft", "energy_above_hull_meV_per_atom": 57, "band_gap_eV": 2.45, "band_gap_with_spin_orbit_eV": 2.14, "magnetic_order": "none"}, "run_times": {"this_property": ["HSE06 single point with band energies (14 atoms, 30 k-points, bands at 6 k-points): 77 s on 16 vCPUs (AMD EPYC 7571).", "HSE06 single point (14 atoms, 8 k-points): 13 s on 16 vCPUs (Intel Xeon Platinum 8259CL).", "HSE06+SOC single point (14 atoms, 8 k-points): 31 s on 16 vCPUs (AMD EPYC).", "Together these used 32 vCPU-minutes."]}}